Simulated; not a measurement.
{"material": "amorphous SiO₂/largely crystalline HfO₂ with an oxide layer of 50% B and 50% Ce", "family": "dipole layers between amorphous silica and largely crystalline hafnia", "design": {"dopant": "B", "codopant": "Ce", "share": 50}, "added_cations_1e14_per_cm2": {"B": 3.63, "Ce": 3.63}, "method": "Learned potentials made this structure. NEP89 quenched the two films, and PET-MAD relaxed them, and then, with every mass set to 25 u, melted the middle of the stack at 5000 K, held it at 3200 K for 4.5 ps, cooled it to 1400 K in 9 ps and then to 100 K, and relaxed it. r²SCAN at 500 eV (PAW, Γ point, dipole correction) then relaxed it for up to 12 steps, towards 0.12 eV/Å. Atoms tagged 0 stayed where the potentials put them, and those tagged 2 moved as one body. The undoped stacks' and crystalline oxides' values were calculated beforehand in the DFT code, with the same PAW files. A threshold shift is the vacuum step of a blank, which is the same stack with a layer of HfO₂, less this stack's.", "check_against_measurements": "This method missed its check: for six elements, differences between mean shifts were 0.32 V off, where 0.25 was allowed and predicting no change gives 0.44. That supports a large change's direction, and not its size. The other quantities are unchecked. No measured shift was compared for B. No measured shift was compared for Ce.", "limits": "There is no silicon channel, gate metal or fixed charge, and the layer was put at the interface by hand. The potentials have no explicit long-range electrostatics. PET-MAD's energies favour large dipoles more than r²SCAN's do, so it probably exaggerates differences between layers. The slab's free faces can set its gap. The melt's height is fixed by an assumed volume for each oxide, which the added thickness mostly repeats.", "note": "This is one small glass. Its step scatters from glass to glass by 0.6 to 1.2 V, depending on the layer, so only the mean of many is a prediction. A state's shares are as the DFT code divides it among the atoms, and another division would give other shares.", "zero_of_the_shifts": "The blank only adds HfO₂ to HfO₂, which should shift nothing, yet its vacuum step lies 0.26 ± 0.05 V from that of the stack with no layer, for an unknown cause. So the zero of these shifts is unsure by about that much, and those from the blank were mostly more negative than the measured ones.", "threshold_shift_of_all_cells_V": {"mean": -0.518, "standard_error": 0.064, "cells": 124, "mean_from_the_stack_with_no_layer": -0.257}, "r2SCAN": {"vacuum_step_hafnia_less_silica_eV": -2.229, "slab_gap_eV": 1.802, "highest_filled_state_shares": {"Si": 0.03, "O": 0.93, "Hf": 0.0, "B": 0.01, "Ce": 0.03}, "lowest_empty_state_shares": {"Si": 0.0, "O": 0.04, "Hf": 0.0, "B": 0.0, "Ce": 0.96}, "threshold_shift_V": 0.825, "largest_force_left_eV_per_angstrom": 0.249, "dopants": {"B": {"effective_coordination_number": 3.2, "oxygen_bond_angstrom": 1.397, "share_of_its_oxygens_on_Si": 0.46, "share_of_its_oxygens_on_Hf": 0.46}, "Ce": {"effective_coordination_number": 5.07, "oxygen_bond_angstrom": 2.228, "share_of_its_oxygens_on_Si": 0.11, "share_of_its_oxygens_on_Hf": 0.84}}, "Si_O_Si_bridges": 44, "oxygens_on_one_Si": 8, "O_O_bonds": 0}, "structure_from_the_learned_potentials": {"cell_angstrom": [10.5, 10.5, 29.0], "elements": "Si O Si O O Si Si O Si O O O O Si O Si O O O O Si O Si O O Si Si Si O O O O Si O O Si O O O Si O O O Si O Si O O O O O O O Si Si O O O O O O O Si Si Si O Si O O Si O O O Hf O O O Hf Hf O Hf O O O O O O O O O O Hf O O O Hf O O O Hf O O O O O Hf O O O Hf O Hf O Hf Hf O Hf O O O O O Hf Hf O Hf Hf O O O Hf O Hf Hf O O Hf O O O Hf O Hf Hf O O O O B Ce B Ce B O O O O O O O Ce B O Ce O O", "tags": "0000110001101111111110100001111010101101010011010100110011100000000011001221112122121221222111111121221122212212212212111222111122122112212221111111111111111111111111", "positions_angstrom": [[4.75, 7.036, 8.587], [2.42, 5.132, 5.841], [0.911, 1.338, 6.106], [9.968, 1.146, 5.337], [8.475, 2.966, 11.068], [7.327, 5.629, 9.257], [4.015, 5.354, 6.218], [6.361, 6.863, 8.797], [9.177, 10.267, 5.77], [10.029, 8.015, 9.532], [7.158, 1.181, 15.471], [8.077, 5.046, 7.939], [1.719, 5.403, 12.87], [3.545, 0.589, 10.347], [6.557, 4.344, 9.891], [9.177, 9.537, 12.869], [2.52, 4.359, 10.491], [0.024, 6.772, 11.796], [4.314, 0.831, 8.952], [2.012, 8.58, 9.743], [1.442, 4.67, 9.32], [4.184, 5.686, 7.827], [3.249, 8.294, 10.759], [8.884, 2.545, 8.051], [4.571, 6.675, 5.43], [6.017, 2.934, 6.193], [1.333, 4.062, 6.434], [6.924, 2.983, 10.706], [1.923, 0.635, 10.38], [8.606, 7.15, 17.425], [4.09, 1.622, 11.401], [9.097, 10.41, 7.41], [9.952, 3.532, 11.283], [2.568, 8.235, 5.45], [3.116, 7.804, 12.299], [8.727, 3.839, 7.078], [0.031, 10.242, 12.218], [6.711, 1.551, 9.886], [7.56, 3.459, 5.989], [9.358, 7.383, 10.871], [10.188, 4.301, 6.441], [6.061, 3.046, 12.069], [1.618, 2.688, 5.6], [0.97, 7.788, 8.802], [1.381, 6.225, 8.904], [0.451, 0.8, 11.033], [4.386, 8.223, 7.526], [0.402, 2.276, 11.678], [6.209, 0.022, 7.445], [9.846, 0.707, 9.83], [0.701, 8.116, 7.268], [10.209, 9.089, 5.249], [0.004, 4.171, 9.879], [2.918, 4.7, 12.02], [6.171, 10.5, 5.815], [0.667, 1.459, 7.705], [8.304, 6.248, 10.387], [3.45, 3.485, 12.919], [4.112, 7.182, 10.009], [5.818, 1.536, 5.354], [7.659, 10.104, 5.24], [1.819, 3.884, 7.956], [4.148, 8.184, 5.904], [5.887, 1.155, 8.555], [1.2, 8.951, 5.963], [4.926, 4.071, 5.801], [9.696, 1.158, 8.296], [5.078, 9.391, 5.314], [9.951, 4.558, 12.484], [4.659, 2.447, 12.624], [1.77, 10.483, 5.975], [5.759, 2.565, 7.764], [4.191, 5.716, 12.029], [4.34, 2.59, 23.336], [0.34, 9.594, 21.748], [6.886, 0.882, 20.107], [9.159, 2.647, 17.896], [2.864, 1.111, 18.353], [7.006, 7.84, 22.233], [1.535, 7.864, 20.102], [4.343, 6.088, 23.335], [3.197, 0.84, 23.758], [9.545, 7.84, 19.512], [5.639, 7.838, 23.706], [1.295, 6.108, 18.092], [0.342, 6.092, 21.748], [5.59, 9.592, 21.749], [4.116, 6.69, 14.158], [0.387, 4.34, 23.703], [8.116, 2.59, 21.944], [8.118, 6.09, 21.943], [5.388, 2.185, 15.8], [3.821, 2.998, 18.874], [3.645, 5.787, 19.085], [1.386, 4.328, 20.076], [0.133, 6.065, 19.716], [5.674, 4.162, 15.747], [1.6, 0.824, 20.1], [8.446, 4.34, 23.756], [5.518, 6.274, 19.603], [5.588, 2.591, 21.749], [3.198, 7.841, 23.757], [4.904, 1.682, 13.991], [0.331, 7.561, 16.189], [0.337, 2.589, 21.745], [9.592, 2.589, 23.332], [3.196, 4.341, 23.76], [4.416, 8.178, 19.322], [5.638, 4.339, 23.705], [9.595, 9.589, 23.336], [1.9, 9.657, 18.05], [9.591, 6.089, 23.333], [0.39, 0.841, 23.705], [5.583, 2.443, 19.622], [1.755, 4.34, 22.232], [2.868, 9.591, 21.946], [5.319, 6.134, 15.778], [5.591, 6.09, 21.748], [6.102, 6.027, 17.721], [6.786, 7.805, 20.148], [6.448, 2.413, 17.789], [8.449, 0.842, 23.76], [4.342, 9.59, 23.334], [7.005, 0.84, 22.234], [6.432, 4.356, 19.956], [0.38, 9.687, 19.597], [2.791, 7.641, 18.363], [6.778, 9.742, 17.884], [2.866, 2.591, 21.947], [2.869, 6.089, 21.946], [2.497, 4.363, 18.141], [5.638, 0.842, 23.707], [1.755, 0.839, 22.23], [8.959, 6.864, 15.348], [9.67, 9.336, 17.79], [8.117, 9.59, 21.952], [1.757, 7.84, 22.231], [4.443, 0.592, 19.447], [8.448, 7.837, 23.759], [0.389, 7.841, 23.704], [7.004, 4.34, 22.231], [9.376, 4.557, 19.481], [5.847, 9.584, 19.604], [10.456, 2.677, 19.531], [10.43, 6.126, 14.137], [8.172, 0.213, 13.458], [9.503, 8.672, 14.216], [3.685, 7.242, 16.656], [8.226, 0.665, 14.759], [8.175, 0.762, 17.698], [3.876, 6.781, 12.819], [0.648, 9.6, 15.676], [0.208, 5.712, 12.764], [8.809, 4.932, 16.003], [9.626, 0.782, 19.574], [8.574, 8.566, 11.714], [9.367, 0.56, 15.542], [3.796, 1.327, 16.639], [2.045, 8.7, 14.712], [1.364, 2.573, 18.074], [1.946, 6.434, 15.143], [9.175, 8.076, 18.188], [2.795, 4.72, 16.231], [7.833, 4.479, 17.647], [6.964, 6.902, 15.08], [4.056, 9.657, 10.872]]}, "structure_after_r2SCAN": {"cell_angstrom": [10.5, 10.5, 29.0], "elements": "Si O Si O O Si Si O Si O O O O Si O Si O O O O Si O Si O O Si Si Si O O O O Si O O Si O O O Si O O O Si O Si O O O O O O O Si Si O O O O O O O Si Si Si O Si O O Si O O O Hf O O O Hf Hf O Hf O O O O O O O O O O Hf O O O Hf O O O Hf O O O O O Hf O O O Hf O Hf O Hf Hf O Hf O O O O O Hf Hf O Hf Hf O O O Hf O Hf Hf O O Hf O O O Hf O Hf Hf O O O O B Ce B Ce B O O O O O O O Ce B O Ce O O", "tags": "0000110001101111111110100001111010101101010011010100110011100000000011001221112122121221222111111121221122212212212212111222111122122112212221111111111111111111111111", "positions_angstrom": [[4.75, 7.036, 8.587], [2.42, 5.132, 5.841], [0.911, 1.338, 6.106], [9.968, 1.146, 5.337], [8.493, 3.029, 11.16], [7.358, 5.655, 9.258], [4.015, 5.354, 6.218], [6.361, 6.863, 8.797], [9.177, 10.267, 5.77], [10.036, 8.05, 9.544], [7.405, 1.473, 15.491], [8.077, 5.046, 7.939], [1.837, 5.458, 12.85], [3.659, 0.488, 10.494], [6.615, 4.357, 9.886], [9.27, 9.621, 12.9], [2.566, 4.47, 10.426], [0.087, 6.791, 11.782], [4.37, 0.997, 9.15], [1.996, 8.527, 9.806], [1.438, 4.693, 9.296], [4.184, 5.686, 7.827], [3.282, 8.182, 10.726], [8.884, 2.545, 8.051], [4.571, 6.675, 5.43], [6.017, 2.934, 6.193], [1.333, 4.062, 6.434], [6.978, 2.971, 10.646], [2.041, 0.631, 10.497], [8.998, 7.356, 17.547], [4.236, 1.066, 11.864], [9.097, 10.41, 7.41], [9.988, 3.58, 11.329], [2.568, 8.235, 5.45], [3.281, 7.758, 12.3], [8.727, 3.839, 7.078], [0.108, 10.302, 12.231], [6.853, 1.544, 9.807], [7.56, 3.459, 5.989], [9.395, 7.418, 10.893], [10.188, 4.301, 6.441], [5.977, 2.968, 11.903], [1.618, 2.688, 5.6], [0.97, 7.788, 8.802], [1.339, 6.226, 8.841], [0.53, 0.843, 11.035], [4.386, 8.223, 7.526], [0.449, 2.317, 11.677], [6.209, 0.022, 7.445], [9.926, 0.729, 9.835], [0.701, 8.116, 7.268], [10.209, 9.089, 5.249], [0.018, 4.205, 9.913], [2.978, 4.705, 11.959], [6.171, 10.5, 5.815], [0.667, 1.459, 7.705], [8.317, 6.302, 10.401], [3.364, 3.318, 12.646], [4.053, 7.005, 9.994], [5.818, 1.536, 5.354], [7.659, 10.104, 5.24], [1.819, 3.884, 7.956], [4.148, 8.184, 5.904], [5.887, 1.155, 8.555], [1.2, 8.951, 5.963], [4.926, 4.071, 5.801], [9.696, 1.158, 8.296], [5.078, 9.391, 5.314], [10.063, 4.594, 12.551], [4.681, 2.378, 12.642], [1.77, 10.483, 5.975], [5.759, 2.565, 7.764], [4.322, 5.618, 12.116], [4.626, 2.94, 23.382], [0.626, 9.944, 21.793], [7.177, 1.22, 20.153], [9.45, 2.957, 17.966], [3.156, 1.444, 18.416], [7.292, 8.19, 22.279], [1.843, 8.208, 20.14], [4.629, 6.439, 23.38], [3.483, 1.191, 23.803], [9.833, 8.2, 19.615], [5.925, 8.189, 23.751], [1.558, 6.45, 18.152], [0.628, 6.442, 21.793], [5.877, 9.943, 21.795], [4.43, 6.799, 14.139], [0.673, 4.69, 23.748], [8.402, 2.94, 21.99], [8.405, 6.441, 21.988], [5.693, 2.525, 15.895], [4.114, 3.354, 18.915], [3.917, 6.144, 19.115], [1.674, 4.67, 20.121], [0.402, 6.393, 19.763], [5.947, 4.507, 15.864], [1.871, 1.181, 20.152], [8.733, 4.691, 23.801], [5.783, 6.634, 19.644], [5.874, 2.942, 21.794], [3.485, 8.191, 23.802], [5.028, 2.081, 14.161], [0.633, 7.798, 16.154], [0.623, 2.939, 21.79], [9.878, 2.939, 23.378], [3.482, 4.691, 23.806], [4.706, 8.528, 19.292], [5.924, 4.689, 23.75], [9.881, 9.94, 23.381], [2.191, 9.998, 18.081], [9.877, 6.439, 23.378], [0.676, 1.192, 23.75], [5.864, 2.776, 19.673], [2.041, 4.691, 22.277], [3.155, 9.941, 21.991], [5.603, 6.47, 15.837], [5.877, 6.44, 21.794], [6.4, 6.371, 17.791], [7.058, 8.16, 20.199], [6.762, 2.747, 17.858], [8.735, 1.192, 23.805], [4.628, 9.941, 23.38], [7.291, 1.191, 22.28], [6.721, 4.702, 19.998], [0.686, 10.005, 19.629], [3.063, 7.975, 18.354], [7.06, 10.08, 17.936], [3.152, 2.941, 21.992], [3.155, 6.44, 21.991], [2.768, 4.706, 18.198], [5.925, 1.192, 23.752], [2.041, 1.19, 22.276], [9.235, 7.07, 15.422], [9.974, 9.602, 17.811], [8.403, 9.941, 21.997], [2.043, 8.19, 22.277], [4.715, 0.95, 19.551], [8.734, 8.188, 23.805], [0.675, 8.192, 23.749], [7.29, 4.69, 22.277], [9.664, 4.87, 19.555], [6.12, 9.93, 19.653], [10.756, 2.981, 19.577], [10.606, 6.258, 14.148], [8.285, 0.311, 13.511], [9.695, 8.83, 14.261], [3.925, 7.548, 16.636], [8.413, 0.85, 14.775], [8.483, 1.063, 17.726], [4.093, 6.759, 12.817], [0.892, 9.842, 15.598], [0.324, 5.767, 12.782], [9.028, 5.156, 16.072], [9.918, 1.083, 19.593], [8.653, 8.598, 11.799], [9.577, 0.75, 15.523], [4.16, 1.605, 16.762], [2.292, 8.942, 14.64], [1.661, 2.902, 18.121], [2.19, 6.672, 15.053], [9.497, 8.366, 18.266], [2.976, 5.034, 16.265], [8.096, 4.784, 17.763], [7.254, 7.233, 15.175], [4.176, 9.476, 10.618]]}, "run_times": ["melt and quench of 2 cells with the learned potential PET-MAD, 64 runs (166 atoms): 3,548 to 6,232 s each on 4 vCPUs (AMD EPYC, Intel Xeon).", "r²SCAN relaxation, 127 runs (166 atoms): 503 to 9,206 s each on 16 vCPUs (AMD EPYC, Intel Xeon).", "HSE06 single point, 4 runs (166 atoms): 653 to 1,732 s each on 16 vCPUs (AMD EPYC, Intel Xeon)."]}